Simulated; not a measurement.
{"material": "amorphous Nb₀.₆Sc₀.₄O₁.₈N₀.₂ on InAs", "family": "amorphous insulators on silicon, germanium and other cubic channels", "design": {"channel": "InAs", "host": "Nb", "guest": "Sc", "share": 0.4, "nitrogen": 0.1}, "what": "one cell of amorphous Nb₀.₆Sc₀.₄O₁.₈N₀.₂", "formula": "Nb21Sc14N7O63", "method": "Quenched from the melt with the learned potential PET-MAD, which also gave the vibrations, and relaxed with its cell in r²SCAN (our DFT code). The gap with vibrations is from one snapshot, so its difference from the gap at rest is noisy. A gap is at Γ. It passes over one filled level for every 20 anions, and up to as many empty ones that are spread over fewer than ten atoms. The optical permittivity is from r²SCAN in VASP.", "check_against_measurements": {"summary": "This method failed its check, against internal photoemission from one group on 12 channels and photoemission from seven groups on silicon. Between channels, a change in the insulator's conduction edge over the channel's valence edge was 0.68 eV off (root mean square), where 0.5 was allowed and predicting no change gives 0.70. A change of insulator was 0.69 eV off for electrons, against 0.64, and 0.87 for holes, against 0.92. Without silica, both were about twice as far off as predicting no change. Against internal photoemission, the conduction edges of insulators other than silica lay 0.5 eV too low on silicon, on average, and 0.5 eV too high on germanium. Barriers for holes were 0.7 eV too high on average, and Al₂O₃'s and HfO₂'s on silicon 0.9 to 2.3 eV too high. Nine of the alloy channels weren't compared, SiGe among them. The channel's gap, which the barrier for electrons subtracts, is unchecked, as are the density, the permittivity and the bonds.", "properties": {}}, "caveats": ["By our own rule, a cell is partly crystallised if its cations' strongest Bragg peak is over half a perfect crystal's. Glassy ones have 0.15 to 0.4 of it, and some lie between.", "The hybrid's gaps of these glasses can miss those of real films by about 2 eV either way. Silica's is 9.9 eV against a measured 8.9 (Afanas'ev and Stesmans, 2000)."], "quench_ps": 13.8, "partly_crystallised": false, "gap_ev": {"r2scan": 3.429, "hse06": 4.364, "dielectric_dependent_pbe0": 5.276, "dielectric_dependent_pbe0_with_vibrations": 5.104}, "cations": {"Nb": {"anions_around": 5.048, "median_bond_angstrom": 1.926}, "Sc": {"anions_around": 5.5, "median_bond_angstrom": 2.087}}, "largest_force_left_ev_angstrom": 0.039, "structure_from_learned_potential": {"lattice_angstrom": [[11.937, 0.0, 0.0], [0.0, 11.937, 0.0], [0.0, 0.0, 11.937]], "sites_fractional": [["O", 0.5487, 0.9791, 0.0598], ["Nb", 0.5561, 0.5732, 0.1891], ["Sc", 0.8583, 0.2466, 0.2496], ["O", 0.1229, 0.758, 0.8695], ["Nb", 0.6095, 0.3003, 0.1451], ["Nb", 0.8041, 0.9645, 0.2179], ["O", 0.7634, 0.095, 0.8766], ["O", 0.2489, 0.5573, 0.8883], ["O", 0.2567, 0.2934, 0.928], ["N", 0.5699, 0.0185, 0.534], ["O", 0.4963, 0.8418, 0.2134], ["O", 0.8373, 0.195, 0.4195], ["O", 0.9489, 0.932, 0.9001], ["Sc", 0.1289, 0.1928, 0.8884], ["O", 0.3423, 0.5769, 0.6122], ["Sc", 0.6451, 0.3621, 0.5826], ["Nb", 0.2959, 0.0245, 0.7583], ["Sc", 0.4249, 0.569, 0.456], ["Nb", 0.8329, 0.8419, 0.6049], ["Nb", 0.9414, 0.3977, 0.7659], ["O", 0.9574, 0.3607, 0.3346], ["O", 0.7511, 0.84, 0.7443], ["O", 0.9003, 0.7104, 0.9532], ["O", 0.4018, 0.4084, 0.7975], ["N", 0.2281, 0.7703, 0.3148], ["Nb", 0.0137, 0.8087, 0.9649], ["Sc", 0.1151, 0.7804, 0.7018], ["O", 0.4165, 0.9464, 0.3762], ["O", 0.7573, 0.2052, 0.0937], ["Sc", 0.4944, 0.0188, 0.2328], ["O", 0.3585, 0.2266, 0.5074], ["O", 0.0591, 0.8088, 0.1196], ["O", 0.7954, 0.963, 0.5216], ["O", 0.6141, 0.4232, 0.7615], ["O", 0.9775, 0.1753, 0.9636], ["Sc", 0.7593, 0.6543, 0.0271], ["O", 0.0942, 0.5546, 0.2148], ["Nb", 0.3857, 0.7899, 0.3287], ["Sc", 0.7083, 0.0944, 0.4458], ["O", 0.4345, 0.6287, 0.2821], ["O", 0.2405, 0.05, 0.9151], ["O", 0.5788, 0.2281, 0.6897], ["N", 0.8229, 0.3626, 0.8827], ["Sc", 0.9492, 0.2972, 0.4951], ["Nb", 0.8966, 0.5464, 0.5384], ["O", 0.9294, 0.5448, 0.7055], ["O", 0.4475, 0.1635, 0.9583], ["O", 0.8408, 0.8359, 0.295], ["O", 0.5315, 0.1838, 0.1984], ["Nb", 0.1958, 0.5225, 0.556], ["O", 0.2603, 0.6806, 0.091], ["O", 0.376, 0.1795, 0.7181], ["O", 0.9022, 0.5761, 0.3703], ["O", 0.6235, 0.6318, 0.664], ["O", 0.3517, 0.0324, 0.1416], ["Nb", 0.6061, 0.7345, 0.7692], ["O", 0.9174, 0.3755, 0.1305], ["Nb", 0.4859, 0.1549, 0.58], ["Sc", 0.4783, 0.5278, 0.7017], ["O", 0.126, 0.6573, 0.5948], ["O", 0.7887, 0.924, 0.0694], ["O", 0.6722, 0.0216, 0.2918], ["Nb", 0.9526, 0.4856, 0.2309], ["O", 0.8201, 0.7054, 0.528], ["N", 0.0763, 0.3668, 0.8359], ["N", 0.4351, 0.7499, 0.4733], ["O", 0.4742, 0.6605, 0.8231], ["O", 0.6749, 0.5054, 0.0598], ["O", 0.709, 0.6011, 0.8693], ["O", 0.8585, 0.6039, 0.1654], ["Nb", 0.6853, 0.4463, 0.901], ["Sc", 0.7803, 0.9303, 0.9004], ["Nb", 0.1563, 0.7036, 0.195], ["O", 0.9778, 0.8564, 0.6495], ["O", 0.5218, 0.4634, 0.5456], ["O", 0.1672, 0.1428, 0.7267], ["O", 0.4256, 0.9828, 0.8256], ["O", 0.9275, 0.2814, 0.6681], ["N", 0.8025, 0.4294, 0.5375], ["O", 0.2666, 0.5135, 0.4213], ["O", 0.5074, 0.4235, 0.1765], ["O", 0.6532, 0.8024, 0.9351], ["O", 0.6623, 0.7186, 0.1497], ["Nb", 0.8294, 0.2099, 0.9559], ["Nb", 0.4615, 0.9044, 0.5437], ["Nb", 0.2379, 0.4151, 0.8328], ["Sc", 0.4881, 0.2687, 0.8304], ["O", 0.6492, 0.5759, 0.3125], ["O", 0.5993, 0.3212, 0.9681], ["O", 0.0359, 0.4616, 0.5228], ["O", 0.5967, 0.2287, 0.4824], ["N", 0.2191, 0.3886, 0.6581], ["O", 0.1099, 0.2294, 0.5086], ["Nb", 0.5451, 0.8162, 0.0597], ["Nb", 0.2281, 0.2388, 0.6028], ["O", 0.3595, 0.0153, 0.5927], ["O", 0.5269, 0.8374, 0.6763], ["Nb", 0.3947, 0.0275, 0.9937], ["O", 0.4859, 0.6543, 0.0557], ["Sc", 0.3532, 0.6761, 0.951], ["Sc", 0.7856, 0.6768, 0.3009], ["O", 0.9046, 0.0779, 0.2277], ["O", 0.4041, 0.8388, 0.9856], ["O", 0.7094, 0.3294, 0.2564], ["O", 0.2319, 0.8918, 0.7115]]}, "structure_after_r2scan": {"lattice_angstrom": [[12.094, -0.118, -0.246], [-0.118, 11.729, 0.263], [-0.246, 0.263, 12.106]], "sites_fractional": [["O", 0.5485, 0.9831, 0.0579], ["Nb", 0.5451, 0.5831, 0.2087], ["Sc", 0.868, 0.2493, 0.252], ["O", 0.0975, 0.7452, 0.8637], ["Nb", 0.6271, 0.3142, 0.1337], ["Nb", 0.8016, 0.9728, 0.2206], ["O", 0.7662, 0.0875, 0.8809], ["O", 0.2535, 0.5495, 0.8873], ["O", 0.2457, 0.2797, 0.9305], ["N", 0.5666, 0.0217, 0.5323], ["O", 0.5088, 0.8382, 0.2156], ["O", 0.839, 0.1926, 0.4181], ["O", 0.9593, 0.9489, 0.9016], ["Sc", 0.1221, 0.1788, 0.8798], ["O", 0.3338, 0.5827, 0.6153], ["Sc", 0.6367, 0.3688, 0.5865], ["Nb", 0.296, 0.0176, 0.753], ["Sc", 0.4081, 0.5715, 0.4641], ["Nb", 0.8273, 0.8427, 0.6111], ["Nb", 0.9409, 0.3899, 0.7496], ["O", 0.9602, 0.3645, 0.3446], ["O", 0.7488, 0.8371, 0.7476], ["O", 0.8722, 0.749, 0.9594], ["O", 0.399, 0.4, 0.8021], ["N", 0.2397, 0.7782, 0.3026], ["Nb", 0.0112, 0.8148, 0.9601], ["Sc", 0.1066, 0.7744, 0.6998], ["O", 0.4217, 0.9575, 0.3662], ["O", 0.7699, 0.2131, 0.0917], ["Sc", 0.5034, 0.0277, 0.2229], ["O", 0.3573, 0.2324, 0.5032], ["O", 0.0685, 0.8125, 0.1091], ["O", 0.7879, 0.9645, 0.5239], ["O", 0.6082, 0.4213, 0.7582], ["O", 0.9805, 0.1736, 0.9654], ["Sc", 0.7548, 0.6459, 0.0313], ["O", 0.0974, 0.5626, 0.2252], ["Nb", 0.3942, 0.804, 0.3262], ["Sc", 0.7038, 0.102, 0.4457], ["O", 0.4268, 0.6238, 0.2927], ["O", 0.2387, 0.0363, 0.9082], ["O", 0.5774, 0.2248, 0.6861], ["N", 0.8291, 0.3559, 0.8684], ["Sc", 0.953, 0.2882, 0.5006], ["Nb", 0.8923, 0.5497, 0.542], ["O", 0.9301, 0.5491, 0.7061], ["O", 0.4387, 0.1646, 0.9508], ["O", 0.8371, 0.8406, 0.2993], ["O", 0.5439, 0.1933, 0.1795], ["Nb", 0.1864, 0.5225, 0.5611], ["O", 0.2636, 0.6757, 0.0861], ["O", 0.3763, 0.1753, 0.7084], ["O", 0.9027, 0.5782, 0.3763], ["O", 0.6137, 0.6355, 0.6667], ["O", 0.3568, 0.0266, 0.1363], ["Nb", 0.6049, 0.7319, 0.7737], ["O", 0.9301, 0.3841, 0.1393], ["Nb", 0.4834, 0.1573, 0.5739], ["Sc", 0.4695, 0.5267, 0.7063], ["O", 0.1174, 0.6593, 0.5896], ["O", 0.7777, 0.9328, 0.0753], ["O", 0.6748, 0.0304, 0.2917], ["Nb", 0.9575, 0.4917, 0.2396], ["O", 0.8176, 0.7064, 0.5355], ["N", 0.0764, 0.3608, 0.8203], ["N", 0.4385, 0.7544, 0.4716], ["O", 0.4755, 0.654, 0.8285], ["O", 0.7016, 0.4798, 0.0472], ["O", 0.7087, 0.6029, 0.8678], ["O", 0.8598, 0.6087, 0.1686], ["Nb", 0.6965, 0.4406, 0.8912], ["Sc", 0.7868, 0.9181, 0.9082], ["Nb", 0.1663, 0.707, 0.1875], ["O", 0.972, 0.8603, 0.6553], ["O", 0.5078, 0.4664, 0.5518], ["O", 0.1714, 0.1365, 0.7222], ["O", 0.4242, 0.9812, 0.8269], ["O", 0.925, 0.2632, 0.6654], ["N", 0.7967, 0.4322, 0.5512], ["O", 0.2494, 0.5137, 0.4287], ["O", 0.5235, 0.4318, 0.1738], ["O", 0.6469, 0.8021, 0.9376], ["O", 0.6628, 0.7102, 0.1499], ["Nb", 0.8341, 0.2046, 0.9544], ["Nb", 0.4611, 0.9038, 0.5468], ["Nb", 0.2375, 0.4057, 0.8344], ["Sc", 0.4953, 0.2649, 0.8244], ["O", 0.6499, 0.5805, 0.3235], ["O", 0.6078, 0.3135, 0.9562], ["O", 0.0288, 0.4542, 0.5426], ["O", 0.5949, 0.2374, 0.4822], ["N", 0.2235, 0.384, 0.6595], ["O", 0.112, 0.2279, 0.5073], ["Nb", 0.5503, 0.8206, 0.0605], ["Nb", 0.2325, 0.238, 0.6007], ["O", 0.3573, 0.0099, 0.5903], ["O", 0.5206, 0.8403, 0.6833], ["Nb", 0.3877, 0.0247, 0.9892], ["O", 0.489, 0.6506, 0.0612], ["Sc", 0.3588, 0.6685, 0.9542], ["Sc", 0.7874, 0.6776, 0.2985], ["O", 0.9097, 0.0807, 0.2302], ["O", 0.4068, 0.8364, 0.9883], ["O", 0.723, 0.3337, 0.2509], ["O", 0.2321, 0.8799, 0.7149]]}, "run_times": ["r²SCAN and HSE06 on the channel's crystal in our DFT code (8 atoms): 52 s on 16 vCPUs (AMD EPYC).", "melt, quench and vibrations of the glass with PET-MAD, 6 runs (105 atoms): 1,361 to 3,015 s each on 4 vCPUs (AMD EPYC, Intel Xeon).", "r²SCAN relaxation of the glass in our DFT code, 6 runs (105 atoms): 196 to 977 s each on 16 vCPUs (AMD EPYC, Intel Xeon).", "levels of the glass in our DFT code, once with HSE06 and twice with dielectric-dependent PBE0, 6 runs (105 atoms): 303 to 821 s each on 16 vCPUs (AMD EPYC, Intel Xeon).", "melt and quench of the insulator on the channel with PET-MAD, 10 runs (249 atoms): 720 to 1,982 s each on 16 vCPUs (AMD EPYC, Intel Xeon).", "r²SCAN relaxation of the stack in our DFT code, 10 runs (249 atoms): 350 to 1,482 s each on 16 vCPUs (AMD EPYC, Intel Xeon)."]}